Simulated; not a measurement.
{"formula": "Sn3Te4", "space_group": "C2/m", "property": "band gap", "method": {"name": "HSE06, without phonons or spin–orbit coupling, but for the values that name the coupling", "program": "dft", "known_error": "In our tests HSE06 closed several narrow gaps, of up to 0.3 eV, and an optical one of 0.75 eV. A zero can also be false where the real crystal has a lower symmetry."}, "notes": ["The calculation keeps the crystal's symmetry, so it could miss a gap that needs orbitals or charges to order, or atoms to pair."], "values": {"band_gap_eV": 0.0, "band_gap_with_spin_orbit_eV": 0.0}, "structure": {"cell": {"a": 7.405, "b": 4.283, "c": 14.256, "beta": 100.46}, "sites": [["Sn", "2a", 0, 0, 0], ["Sn", "4i", 0.4266, 0, 0.2773], ["Te", "4i", 0.1337, 0, 0.3933], ["Te", "4i", 0.2891, 0, 0.8701]], "relaxed_in": "r²SCAN+rVV10", "starting_structure": "a calculated one from the Alexandria database"}, "ground_state": {"method": "r²SCAN+rVV10", "program": "dft", "energy_above_hull_meV_per_atom": 0, "band_gap_eV": 0.0, "band_gap_with_spin_orbit_eV": 0.0, "magnetic_order": "none"}, "notes_on_the_results": {"notes": ["When HSE06 is made self-consistent with spin–orbit coupling, there is still no gap."]}, "run_times": {"this_property": ["HSE06 single point with band energies (7 atoms, 98 k-points, bands at 10 k-points): 3.5 min on 16 vCPUs (AMD EPYC).", "r²SCAN+SOC single point with band energies (7 atoms, 128 k-points, with a search for the band edges over many further k-points): 13 s on 16 vCPUs (AMD EPYC).", "HSE06+SOC single point with band energies (7 atoms, 98 k-points, bands at 3 k-points): 11 min on 32 vCPUs (AMD EPYC).", "r²SCAN single point (7 atoms, 42 k-points): 10 s on 4 vCPUs (AMD EPYC).", "r²SCAN single point (7 atoms, 432 k-points): 9 s on 16 vCPUs (AMD EPYC).", "r²SCAN single point with band energies (7 atoms, 225 k-points, bands at 274 k-points): 12 s on 16 vCPUs (AMD EPYC).", "Together these used 6.8 vCPU-hours."]}}